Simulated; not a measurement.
{"formula": "PdSnP", "space_group": "P2_1/c", "property": "Mössbauer parameters", "of": {"nucleus": "119Sn"}, "method": {"name": "r²SCAN", "program": "dft", "known_error": "In our tests its isomer shifts missed 27 measured ones by 0.12 mm/s on average, and its splittings were typically a quarter off, and too large for tin(II)."}, "notes": ["The parameters are for atoms at rest. Velocities are for the γ ray of 23.87 keV. The splitting has the sign of eQVzz, for the excited level's tabulated quadrupole moment Q of −132 mb (Stone, IAEA, INDC(NDS)-0833, 2021).", "The isomer shift is against CaSnO₃ or SnO₂, from the density at the nucleus by a straight line that is fitted to the measured shifts of 27 sites. How well it ranks similar crystals hasn't been tested.", "Spin–orbit coupling is left out, which can move the gradients at and beside Sn. In our tests it moved some heavy elements' by next to nothing, and Bi's in Bi₂Se₃ by over half."], "structure": {"cell": {"a": 6.715, "b": 6.345, "c": 6.396, "beta": 121.91}, "sites": [["Pd", "4e", 0.2086, 0.0178, 0.497], ["Sn", "4e", 0.3369, 0.6283, 0.6873], ["P", "4e", 0.1551, 0.1328, 0.8233]], "relaxed_in": "r²SCAN", "starting_structure": "a guess, made by putting other elements into a known structure and scaling its cell"}, "values": {"sites": {"Sn": {"isomer_shift_mm_per_s": 2.19, "quadrupole_splitting_mm_per_s": -0.84, "Vzz_1e21_V_per_m2": 9.79, "asymmetry": 0.5, "Vzz_axis": "along a"}}}, "ground_state": {"method": "r²SCAN", "program": "dft", "energy_above_hull_meV_per_atom": 78, "magnetic_order": "none"}, "notes_on_the_results": {"notes": ["By Löwdin's projections, Sn's valence shell holds 1.51 s and 2.37 p electrons, of which the p orbital along the axis of Vzz holds 0.76 electrons, and the two across it 0.80 each on average. These counts move charge from anions to cations, so they compare only between sites with like neighbours, and to about 0.03 electron. In our tests an imbalance of under 0.2 electron followed the gradient poorly. In a few test crystals an s electron was worth about +3.6 mm/s of shift, and a p electron −0.4."]}, "run_times": {"this_property": ["r²SCAN single point with electric field gradients, 2 runs (12 atoms): 16 s (384 k-points) and 22 s (800 k-points) on 16 vCPUs (AMD EPYC).", "r²SCAN single point (12 atoms, 384 k-points): 25 s on 16 vCPUs (AMD EPYC).", "Together these used 17 vCPU-minutes."]}}